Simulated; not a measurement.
{"formula": "LiMgInMo3O12", "space_group": "P-1", "property": "band gap", "method": {"name": "HSE06, without phonons or spin–orbit coupling, but for the values that name the coupling", "program": "dft"}, "notes": ["Coordinates of k are in the reciprocal axes of the conventional cell."], "values": {"band_gap_eV": 4.78, "gap_type": "direct", "valence_top_at": "zone-boundary point k = (0, 0, 0.5)", "conduction_bottom_at": "zone-boundary point k = (0, 0, 0.5)", "least_direct_gap_eV": 4.78, "band_gap_with_spin_orbit_eV": 4.78}, "structure": {"cell": {"a": 6.988, "b": 8.45, "c": 9.759, "alpha": 96.18, "beta": 106.52, "gamma": 101.67}, "sites": [["Li", "2i", 0.0411, 0.1075, 0.3004], ["Mg", "2i", 0.4609, 0.3058, 0.5061], ["In", "2i", 0.2459, 0.6979, 0.9045], ["Mo", "2i", 0.017, 0.2995, 0.617], ["Mo", "2i", 0.3018, 0.3973, 0.1659], ["Mo", "2i", 0.4943, 0.0072, 0.2486], ["O", "2i", 0.002, 0.1244, 0.695], ["O", "2i", 0.0582, 0.2667, 0.1469], ["O", "2i", 0.1492, 0.2804, 0.4863], ["O", "2i", 0.1506, 0.4762, 0.7565], ["O", "2i", 0.2353, 0.6873, 0.4689], ["O", "2i", 0.2492, 0.5629, 0.0814], ["O", "2i", 0.267, 0.8755, 0.7614], ["O", "2i", 0.3393, 0.9051, 0.074], ["O", "2i", 0.3623, 0.1406, 0.3163], ["O", "2i", 0.4397, 0.2971, 0.0734], ["O", "2i", 0.4448, 0.4752, 0.351], ["O", "2i", 0.4568, 0.136, 0.6398]], "relaxed_in": "r²SCAN", "starting_structure": "a calculated one from the Materials Project"}, "ground_state": {"method": "r²SCAN", "program": "dft", "energy_above_hull_meV_per_atom": 0, "band_gap_eV": 3.73, "magnetic_order": "none"}, "notes_on_the_results": {"notes": ["The valence bands are as high at Γ, to within 0.01 eV.", "Spin–orbit coupling doesn't change the gap in r²SCAN on this structure, and so is taken not to change HSE06's."], "on_the_method": {"known_error": "In our tests on 35 oxides of early transition metals to which it gave over 4 eV, HSE06's gap was always wider than the measured one, mostly an edge of absorption, by 1.0 eV on average."}}, "run_times": {"this_property": ["HSE06 single point with band energies (36 atoms, 12 k-points, bands at 6 k-points): 37 s on 16 vCPUs (AMD EPYC).", "r²SCAN+SOC single point with band energies (36 atoms, 24 k-points, with a search for the band edges over many further k-points): 36 s on 16 vCPUs (AMD EPYC).", "Together these used 19 vCPU-minutes.", "Of these, the runs added for a study of the band edges with spin–orbit coupling (methods run: r²SCAN+SOC) used 9.6 vCPU-minutes.", "A calculation may also rest on runs that weren't added for it."]}}